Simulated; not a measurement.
{"formula": "V6C5", "space_group": "P3_112", "property": "phonon-limited electrical resistivity", "method": {"name": "Harmonic phonons and their coupling to the electrons by linear response in PBEsol, without spin–orbit coupling, and then the Boltzmann equation, whose result our own script scales to the converged plasma energy", "program": "dft", "known_error": "In our tests on 16 compounds, which were without spin–orbit coupling, it gave 0.45 to 1.6 times the measured resistivities, and typically 0.75 times."}, "notes": ["The mesh of phonons stands for a supercell 14 Å wide. The electrons' smearing of 0.4 eV, with which the phonons were calculated, can hide a weak charge-density wave. For the sums over the Fermi surface, the phonons and their coupling were interpolated onto a much denser mesh.", "The resistivity that is given without an axis is the inverse of the conductivity's mean over directions, the mean free path is a mean too, and the plasma energy a root mean square.", "In our tests on 19 superconductors, which were without spin–orbit coupling, λ in PBEsol missed the value inferred from experiment by a factor of 1.4 on average.", "It's in PBEsol since the DFT code's linear response in r²SCAN, as we've set it up, could have outlasted the time that we give a run."], "caution": "Some of these results are doubtful; see the notes after them.", "values": {"resistivity_300K_microohm_cm": 56, "resistivity_by_axis_300K_microohm_cm": {"a": 48, "c": 85}, "resistivity_rise_300K_percent_per_K": 0.49, "resistivity_77K_microohm_cm": 2.5, "resistivity_of_8nm_wire_along_best_of_three_axes_300K_microohm_cm": 69, "current_weighted_mean_free_path_300K_nm": 4.4, "drude_lifetime_300K_fs": 18, "electronic_thermal_conductivity_by_wiedemann_franz_300K_W_per_m_K": 13, "plasma_energy_eV": 2.2, "plasma_energy_by_axis_eV": {"a": 2.4, "c": 1.7}, "root_mean_square_fermi_speed_1e6_m_per_s": 0.18, "states_of_both_spins_at_fermi_level_per_eV_per_atom": 0.53, "electron_phonon_coupling_lambda": 0.34, "transport_electron_phonon_coupling": 0.33, "phonon_energy_below_which_half_of_the_transport_coupling_lies_meV": 38, "phonon_energy_below_which_half_of_the_resistivity_at_77K_lies_meV": 30}, "structure": {"cell": {"a": 5.083, "c": 14.3}, "sites": [["V", "6c", 0.1357, 0.2475, 0.4094], ["V", "6c", 0.1109, 0.5844, 0.2509], ["V", "6c", 0.4719, 0.2223, 0.2518], ["C", "3a", 0.1078, 0.8922, "1/3"], ["C", "3a", 0.4439, 0.5561, "1/3"], ["C", "3a", 0.7798, 0.2202, "1/3"], ["C", "3b", 0.4461, 0.5539, "5/6"], ["C", "3b", 0.7798, 0.2202, "5/6"]], "relaxed_in": "r²SCAN", "starting_structure": "a measured one from the Crystallography Open Database"}, "ground_state": {"method": "r²SCAN", "program": "dft", "energy_above_hull_meV_per_atom": 0, "magnetic_order": "none"}, "notes_on_the_results": {"notes": ["The values aren't for the structure given, but for the one to which it relaxes again in PBEsol, where its volume is 2.1% smaller.", "In μΩ cm, the resistivity is 1207 times the transport coupling, λ_tr, over the square of the plasma energy in eV, times 0.75 for how fully 300 K excites the phonons, and times 0.92 for the rest: the current favours the states that scatter least, and the bands change within kT of the Fermi level. The rise with temperature and the value at 77 K are by Ziman's formula, which at 77 K lay 10 to 80% above the full Boltzmann equation in our tests.", "The wire is a square one along a, the best of three directions at right angles, whose walls scatter every electron diffusely. Wires in other directions may differ: in our two tests on cubic metals, they gave up to 7% more in NiAl, and about twice as much in ReO₃.", "The mean free path isn't scaled to the converged plasma energy, and its convergence with the mesh for the Fermi surface wasn't checked. With an eighth of the points on the mesh for the Fermi surface, the resistivity comes out within 1%, and the wire's differs by under 1%. The full mesh's density of states is within 3% of the converged one. The phonons' own mesh wasn't refined. The phonons were calculated directly at none of the wavevectors that would double the primitive cell, so an instability there could be missed.", "The remaining notes are on the crystal's structure and ground state.", "Learned potentials relaxed some other structures of this formula and put them higher, and DFT didn't calculate them, so one may still be lower."]}, "run_times": {"this_property": ["PBEsol single point (33 atoms, 48 k-points): 17 s on 4 vCPUs (AMD EPYC).", "PBEsol single point (33 atoms, 324 k-points): 24 s on 16 vCPUs (AMD EPYC).", "PBEsol relaxation (33 atoms, 147 k-points, 6 steps): 26 s on 16 vCPUs (AMD EPYC).", "PBEsol DFPT electron–phonon coupling with its ground state, Boltzmann resistivity and Eliashberg equations (33 atoms, 72 k-points, 9-point q-mesh, 1,944-point fine k- and q-mesh): 54 min on 60 vCPUs (Intel Xeon).", "Together these used 54 vCPU-hours."]}}